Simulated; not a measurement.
{"formula": "Am2AtBr3", "space_group": "P6_3mc", "property": "relaxed structure and formation energy", "method": {"name": "r²SCAN+rVV10", "program": "dft", "known_error": "On compounds of Pa to Cm in our tests, with or without rVV10, it missed over 50 measured formation enthalpies by 0.07 to 0.08 eV per atom and 147 volumes by 2.2% on average."}, "notes": ["DFT took every step of the relaxation. No distortion of lower symmetry was looked for, except any that an order of spins or orbitals brings, so the crystal may be unstable against one.", "The values with spin–orbit coupling rest on a further run, with no atom moved and the spins started along c. All the others leave it out. With Pa to Cm we haven't tested the coupling's effect on the formation energy against measurement, and it can differ much between functionals and between programs.", "The hull is built from a list of measured and predicted phases of these elements, in the same method. Most of those were relaxed by a learned potential and then loosely by DFT, which in a few left the potential's cell as it was.", "The density takes Am's mass number as 243.", "A label such as Am1 counts that element's sites, in the structure's order.", "Our list of phases has no other structure of this formula, so none was compared.", "Nearly all the compounds of Am and At from which the hull is built are copies of like elements' compounds, so a missing competing phase is likelier than usual.", "Spin–orbit coupling, left out unless a result names it, is strong in At. In our r²SCAN tests it raised four astatides' formation energies by 0.2 eV per At atom, lowered KAtF₄'s by as much, and narrowed the astatides' gaps by up to 0.9 eV.", "A partly filled 5f shell has several states in r²SCAN, and a calculation can end in one that is up to 0.1 eV per atom above the lowest, with another gap and another ranking of the magnetic orders. In our tests against measurement, r²SCAN bound trivalent americium too weakly, by about 0.8 eV for each Am atom, and tetravalent by 0.4. So it can make americium divalent where it really isn't.", "The moments on americium are the spins alone, without the orbital moment. In trivalent americium, the usual kind, the orbital moment cancels the spin, so americium may really have no moment.", "Its two gaps alone don't show whether spin–orbit coupling has inverted the bands.", "With spin–orbit coupling a gap in r²SCAN+rVV10 is usually too narrow, unless the bands are inverted, so it needn't be nearer the real one than the gap without.", "r²SCAN+rVV10 can choose the wrong magnetic order, or give one to a crystal that really has none."], "caution": "Some of these results are doubtful; see the notes after them.", "values": {"formation_energy_eV_per_atom": -1.844, "energy_above_hull_meV_per_atom": 74, "band_gap_eV": 0.73, "gap_is_direct": false, "least_direct_gap_eV": 0.77, "density_g_per_cm3": 6.97, "volume_Å3_per_atom": 37.16, "magnetic_order": "ferromagnetic", "kind_of_order_is_decided_in_this_method": false, "net_moment_μB_per_formula_unit": 14.0, "formation_energy_with_spin_orbit_eV_per_atom": -1.737, "band_gap_with_spin_orbit_eV": 0.29, "dimensions_of_bonding": 2, "is_polar": true, "nearest_neighbours_Å": {"Am–Br": 3.0, "Am–At": 3.31}, "neighbours": {"Am1": "3 Br at 3.00 Å and 3 At at 3.31 Å [AmBr₃At₃ octahedron, angles 85 to 96°]", "Am2": "6 Br (3 at 3.02 and 3 at 3.03 Å) [AmBr₆ octahedron, angles 85 to 95°]", "At": "3 Am at 3.31 Å", "Br1": "3 Am at 3.02 Å", "Br2": "3 Am at 3.00 Å", "Br3": "3 Am at 3.03 Å"}, "lowest_mixture_of_other_formulas": [{"formula": "AmBr2", "space_group": "P4/n", "share_of_atoms": 0.5, "formation_energy_eV_per_atom": -2.084, "structure_is_by_analogy": true}, {"formula": "AmAtBr", "space_group": "Pnma", "share_of_atoms": 0.5, "formation_energy_eV_per_atom": -1.753, "structure_is_by_analogy": true}], "energy_above_that_mixture_meV_per_atom": 74}, "structure": {"cell": {"a": 4.477, "c": 25.694}, "sites": [["Am", "2b", "1/3", "2/3", 0], ["Am", "2b", "1/3", "2/3", 0.266], ["At", "2b", "1/3", "2/3", 0.5802], ["Br", "2a", 0, 0, 0.2049], ["Br", "2a", 0, 0, 0.4404], ["Br", "2b", "1/3", "2/3", 0.8277]], "relaxed_in": "r²SCAN+rVV10", "before_relaxation": {"source": "a guess, made by putting other elements into another crystal's structure, with its cell estimated from like compounds, by learned potentials and a fit to DFT's volumes", "space_group": "P6_3mc", "cell": {"a": 4.379, "c": 26.138}, "sites": [["Am", "2b", "1/3", "2/3", 0], ["Am", "2b", "1/3", "2/3", 0.2709], ["At", "2b", "1/3", "2/3", 0.5703], ["Br", "2a", 0, 0, 0.2136], ["Br", "2a", 0, 0, 0.4438], ["Br", "2b", "1/3", "2/3", 0.8282]]}}, "notes_on_the_results": {"notes": ["The lowest orders that were compared lie within 1 meV per magnetic atom of each other, so in this method the crystal would order only below about 10 K, if at all, unless other pairs of spins couple more strongly.", "Through its 3 Br, Am1 shares corners with 6 Am (Am–Br–Am 96°). Through its 6 Br, Am2 shares edges with 6 Am. That count leaves out At.", "The strongest bonds, judged by their lengths, form layers, and the shortest contact between those is Br–Br at 3.88 Å.", "The formation energy is relative to double hcp Am (antiferromagnetic in r²SCAN+rVV10, unlike the real metal), solid At₂ (a calculated form, as the solid has never been made) and solid Br₂.", "Astatine and americium have no stable isotopes, so this crystal is radioactive.", "The magnetic order is undecided, since the lowest states are too close to rank with confidence.", "The band gap is indirect, from Γ to M. Both edges of the gap belong to the majority spin. The least direct gap within one spin lies at Γ. r²SCAN puts the filled 5f levels of americium too high and the empty ones too low, so the real gap may be much wider than r²SCAN's, as it was by 1.5 to 2 eV in our tests of three dioxides."]}, "run_times": {"relaxation_and_ground_state": ["r²SCAN+rVV10 single point, 7 runs (12 atoms, spin-polarised): from 2.1 min (36 k-points, light settings) to 3.8 min (27 k-points) on 4 vCPUs (Intel Xeon), summing to 20 min.", "r²SCAN+rVV10 single point, 5 runs (spin-polarised): from 52 s to 2.8 min (both of those: 24 atoms, 18 k-points, light settings) on 16 vCPUs (Intel Xeon), summing to 7.7 min.", "r²SCAN+rVV10 relaxation, 5 runs (12 atoms, spin-polarised): from 2.3 min (162 k-points, 2 steps) to 11 min (98 k-points, 18 steps) on 16 vCPUs (Intel Xeon), summing to 22 min.", "r²SCAN+rVV10 single point with band energies, 3 runs (12 atoms, spin-polarised): from 55 s (36 k-points, bands at 9 k-points) to 4.0 min (162 k-points, bands at 53 k-points) on 16 vCPUs, summing to 6.5 min.", "r²SCAN+rVV10+SOC single point with band energies, 2 runs (12 atoms, 36 k-points): 5.9 min (bands at 9 k-points) and 30 min (with a search for the band edges over many further k-points) on 16 vCPUs (Intel Xeon).", "Together these used 20 vCPU-hours."]}}